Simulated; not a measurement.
{"formula": "La2ScZrPt2", "space_group": "Ibam", "property": "relaxed structure and formation energy", "method": {"name": "r²SCAN", "program": "dft", "known_error": "On alloys and other crystals with few anions or none in our tests, it missed measured formation enthalpies by 0.05 eV per atom and volumes by 1.5% on average. Its competing phases and elements may have used any of our builds. Put on one zero, their energies agreed within 0.13 meV per atom in nine of ten, but about one magnetic run in fifty ended in another state."}, "notes": ["A learned potential took the relaxation's first steps, and DFT finished it. No distortion of lower symmetry was looked for, except any that an order of spins or orbitals brings, so the crystal may be unstable against one.", "The values with spin–orbit coupling rest on a further run, with no atom moved. All the others leave it out.", "The hull is built from a list of measured and predicted phases of these elements, in the same method. Most of those were relaxed by a learned potential and then loosely by DFT, which in a few left the potential's cell as it was.", "In our tests the cohesive energies of 22 transition metals missed by 0.4 eV per atom on average, and a compound carries its elements' errors in proportion.", "The states at the Fermi level are averaged over about 0.1 eV.", "Our list of phases has no other structure of this formula, so none was compared."], "structure": {"cell": {"a": 6.669, "b": 13.692, "c": 6.672}, "sites": [["La", "8j", 0.245, 0.1894, 0], ["Sc", "4a", 0, 0, 0.25], ["Zr", "4b", 0.5, 0, 0.25], ["Pt", "8j", 0.2448, 0.4003, 0]], "relaxed_in": "r²SCAN", "before_relaxation": {"source": "a calculated one from the Alexandria database", "space_group": "Ibam", "cell": {"a": 6.661, "b": 13.804, "c": 6.664}, "sites": [["La", "8j", 0.2441, 0.1883, 0], ["Sc", "4a", 0, 0, 0.25], ["Zr", "4b", 0.5, 0, 0.25], ["Pt", "8j", 0.2469, 0.3988, 0]]}}, "values": {"formation_energy_eV_per_atom": -0.956, "energy_above_hull_meV_per_atom": 0, "cohesive_energy_eV_per_atom": 5.78, "band_gap_eV": 0.0, "states_at_fermi_level_per_eV_per_atom": 0.9, "unenhanced_sommerfeld_coefficient_mJ_per_K2_per_mol_of_atoms": 2.11, "density_g_per_cm3": 8.77, "volume_Å3_per_atom": 25.39, "magnetic_order": "none", "formation_energy_with_spin_orbit_eV_per_atom": -0.956, "band_gap_with_spin_orbit_eV": 0.0, "states_at_fermi_level_with_spin_orbit_per_eV_per_atom": 0.89, "dimensions_of_bonding": 3, "is_polar": false, "nearest_neighbours_Å": {"Zr–Pt": 2.7, "Sc–Pt": 2.75, "La–Pt": 2.89}, "neighbours": {"La": "5 Pt (1 at 2.89, 2 at 3.55 and 2 at 3.56 Å), 2 Sc at 3.49 Å, 2 Zr at 3.52 Å and 4 La (2 at 3.72 and 2 at 3.73 Å)", "Sc": "4 Pt at 2.75 Å, 2 Zr at 3.33 Å, 2 Sc at 3.34 Å and 4 La at 3.49 Å [distorted cuboctahedron]", "Zr": "4 Pt at 2.70 Å, 2 Sc at 3.33 Å, 2 Zr at 3.34 Å and 4 La at 3.52 Å [distorted cuboctahedron]", "Pt": "2 Zr at 2.70 Å, 2 Sc at 2.75 Å and 5 La (1 at 2.89, 2 at 3.55 and 2 at 3.56 Å)"}, "lowest_mixture_of_other_formulas": [{"formula": "LaScPt", "space_group": "P4/nmm", "share_of_atoms": 0.5, "formation_energy_eV_per_atom": -0.986, "structure_is_from": "Alexandria"}, {"formula": "LaZrPt", "space_group": "P4/nmm", "share_of_atoms": 0.5, "formation_energy_eV_per_atom": -0.909, "structure_is_from": "Alexandria"}], "energy_above_that_mixture_meV_per_atom": -8}, "notes_on_the_results": {"notes": ["The formation energy is relative to double hcp La, hcp Sc (ferromagnetic in r²SCAN, unlike the real metal; the moments lower that metal by about 40 meV per Sc atom), ω-Zr (lower in r²SCAN than its usual form) and fcc Pt.", "The relaxed crystal is itself among the listed phases, one from Alexandria.", "No lower state came from starting with parallel or opposed spins."]}, "run_times": {"relaxation_and_ground_state": ["The learned potential PET-MAD, first guess at the structure, which DFT may not use (12 atoms): 13 s on 4 vCPUs (AMD EPYC).", "r²SCAN single point, 9 runs (12 atoms): from 20 s (128 k-points, light settings) to 47 s (128 k-points, spin-polarised, light settings) on 4 vCPUs (AMD EPYC), summing to 5.5 min.", "r²SCAN single point, 2 runs (12 atoms): 12 s (288 k-points) and 25 s (128 k-points, spin-polarised, light settings) on 16 vCPUs (AMD EPYC).", "r²SCAN relaxation, 2 runs (12 atoms): 15 s (128 k-points, 6 steps) and 21 s (288 k-points, 4 steps) on 16 vCPUs (AMD EPYC).", "r²SCAN single point with band energies (12 atoms, 147 k-points, bands at 141 k-points): 20 s on 16 vCPUs (AMD EPYC).", "r²SCAN single point with density of states (12 atoms, 75 k-points, 600-point k-mesh for the density of states): 13 s on 16 vCPUs (AMD EPYC).", "r²SCAN+SOC single point with density of states (12 atoms, 75 k-points, 600-point k-mesh for the density of states): 51 s on 16 vCPUs (AMD EPYC).", "Together these used 65 vCPU-minutes."]}}